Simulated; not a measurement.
{"formula": "C9H20LiN3O2S", "space_group": "P-1", "property": "band gap under pressure", "method": {"name": "r²SCAN+rVV10, from cells of slightly less and more volume with the shape and atoms relaxed, at 0 K", "program": "dft", "known_error": "In our tests of r²SCAN on nine mostly stiff crystals without moments, the gap's dE/d ln V was on average 1.0 eV from the measured one and its dE/dP 7 meV per GPa, though a soft crystal's error per GPa can be many times that."}, "notes": ["Its molecules, chains or layers are only weakly bound to one another, so the modulus, and any slope per GPa, is rough.", "The remaining notes are on the crystal's structure and ground state.", "In a crystal of molecules, the gap in r²SCAN+rVV10 was typically 35 to 45% narrower than by G₀W₀ in our tests."], "caution": "Some of these results are doubtful; see the notes after them.", "structure": {"cell": {"a": 8.517, "b": 8.586, "c": 10.638, "alpha": 84.73, "beta": 70.01, "gamma": 61.88}, "sites": [["Li", "2i", 0.0206, 0.3205, 0.3358], ["C", "2i", 0.1151, 0.8104, 0.8326], ["C", "2i", 0.1522, 0.9591, 0.2149], ["C", "2i", 0.1774, 0.5237, 0.1345], ["C", "2i", 0.1871, 0.1958, 0.563], ["C", "2i", 0.1893, 0.1796, 0.068], ["C", "2i", 0.2853, 0.1684, 0.6483], ["C", "2i", 0.3357, 0.2036, 0.1028], ["C", "2i", 0.3758, 0.354, 0.2605], ["C", "2i", 0.4205, 0.7364, 0.4501], ["O", "2i", 0.2271, 0.4898, 0.631], ["O", "2i", 0.3691, 0.3123, 0.7993], ["N", "2i", 0.0622, 0.1451, 0.1871], ["N", "2i", 0.0993, 0.2226, 0.492], ["N", "2i", 0.2443, 0.3587, 0.1995], ["H", "2i", 0.0629, 0.9374, 0.3088], ["H", "2i", 0.0715, 0.5356, 0.0936], ["H", "2i", 0.0924, 0.8881, 0.9199], ["H", "2i", 0.1109, 0.6352, 0.2089], ["H", "2i", 0.1045, 0.2997, 0.0284], ["H", "2i", 0.1876, 0.6697, 0.8463], ["H", "2i", 0.1758, 0.8714, 0.1336], ["H", "2i", 0.2061, 0.8392, 0.7438], ["H", "2i", 0.2891, 0.9212, 0.2238], ["H", "2i", 0.2596, 0.0729, -0.0127], ["H", "2i", 0.2949, 0.5305, 0.0524], ["H", "2i", 0.3016, 0.4643, 0.3376], ["H", "2i", 0.3341, 0.0481, 0.6982], ["H", "2i", 0.3217, 0.871, 0.4386], ["H", "2i", 0.3774, 0.6421, 0.4317], ["H", "2i", 0.4142, 0.0871, 0.1494], ["H", "2i", 0.4273, 0.2308, 0.3087], ["H", "2i", 0.4375, 0.2156, 0.0105], ["H", "2i", 0.4304, 0.7262, 0.5502], ["H", "2i", 0.4971, 0.364, 0.1859], ["S", "2i", 0.3511, 0.3185, 0.6678]], "relaxed_in": "r²SCAN+rVV10", "starting_structure": "a measured one from the Crystallography Open Database"}, "values": {"gap_slope_with_pressure_meV_per_GPa": -63.5, "gap_slope_with_log_volume_eV": 0.62, "least_direct_gap_slope_with_log_volume_eV": 0.59, "hydrostatic_bulk_modulus_GPa": 9.7}, "ground_state": {"method": "r²SCAN+rVV10", "program": "dft", "energy_above_hull_meV_per_atom": 196, "band_gap_eV": 4.24, "magnetic_order": "none"}, "notes_on_the_results": {"notes": ["With 2% less and more volume (steps of 0.02 in ln V), and the shape and atoms relaxed, the pressure changes by +0.21 and −0.18 GPa, which is a bulk modulus of 9.7 GPa. Each 1% of volume changes a by 0.48%, b by 0.27% and c by 0.37%, and the angles too.", "The r²SCAN+rVV10 gap changes by −13 meV when squeezed and by +12 meV when stretched, so dE/d ln V is 0.62 eV and dE/dP is −63.5 meV per GPa.", "The least direct gap changes by −13 meV when squeezed and by +11 meV when stretched, so its dE/d ln V is 0.59 eV and its dE/dP is −60.4 meV per GPa.", "A slope of under 1 eV in the volume is within the method's error, so even its sign is unsure.", "The remaining notes are on the crystal's structure and ground state.", "Its volume ends 5% smaller than in the measured structure from which it began. The calculation leaves out thermal and zero-point expansion."]}, "run_times": {"this_property": ["r²SCAN+rVV10 relaxation in a fixed cell, 11 runs (72 atoms, 75 k-points): from 35 s (1 step) to 5.1 min (12 steps) on 16 vCPUs, summing to 24 min.", "r²SCAN+rVV10 single point with band energies, 3 runs (72 atoms, 18 k-points, bands at 24 k-points): 14 to 26 s each on 16 vCPUs (Intel Xeon), summing to 61 s.", "Together these used 6.6 vCPU-hours."]}}